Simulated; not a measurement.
{"formula": "K2Np3VO12", "space_group": "C2/m", "property": "band gap", "method": {"name": "HSE06, without phonons or spin–orbit coupling", "program": "dft", "known_error": "We have no test on such magnets, and in our tests on four magnetic dioxides of actinides HSE06 missed the measured gap by 0.3 eV on average."}, "notes": ["Excitations within a partly filled d shell can absorb light far below this gap.", "Spin–orbit coupling, which is left out, splits a partly filled f shell, and may change this gap markedly.", "Coordinates of k are in the reciprocal axes of the conventional cell.", "The remaining notes are on the crystal's structure and ground state.", "A partly filled 5f shell has several states in r²SCAN, and a calculation can end in one that is up to 0.1 eV per atom above the lowest, with another gap and another ranking of the magnetic orders. An order of the 5f electrons can distort a crystal far more here than it really does: in our tests it strained a cubic one by 3.5%.", "The ground state's moments on neptunium are the spins alone, without the orbital moments that spin–orbit coupling brings. The real moments on neptunium, and their order, may be quite different, or they may vanish.", "r²SCAN puts the filled 5f levels of neptunium too high and the empty ones too low, so the real gap may be much wider than r²SCAN's, as it was by 1.5 to 2 eV in our tests of three dioxides.", "r²SCAN can choose the wrong magnetic order, or give one to a crystal that really has none."], "structure": {"cell": {"a": 12.525, "b": 7.788, "c": 7.425, "beta": 121.93}, "sites": [["K", "4i", 0.3555, 0, 0.1502], ["Np", "2a", 0, 0, 0], ["Np", "4f", 0.25, 0.25, 0.5], ["V", "2c", 0, 0, 0.5], ["O", "4i", 0.0579, 0, 0.7785], ["O", "4i", 0.3251, 0, 0.5628], ["O", "8j", 0.1229, 0.1856, 0.5557], ["O", "8j", 0.1305, 0.1838, 0.164]], "relaxed_in": "r²SCAN", "starting_structure": "a calculated one from the Alexandria database"}, "values": {"band_gap_eV": 2.67, "gap_type": "direct", "valence_top_at": "zone-boundary point k = (0, 0, 0.5)", "conduction_bottom_at": "zone-boundary point k = (0, 0, 0.5)", "least_direct_gap_eV": 2.67, "band_gap_with_spin_orbit_eV": null}, "ground_state": {"method": "r²SCAN", "program": "dft", "energy_above_hull_meV_per_atom": 104, "band_gap_eV": 0.63, "band_gap_with_spin_orbit_eV": 0.45, "magnetic_order": "ferrimagnetic"}, "notes_on_the_results": {"notes": ["Both edges belong to the majority spin.", "The conduction bands are as low at the zone-boundary point k = (1, 0, 0), to within 0.01 eV.", "HSE06 with spin–orbit coupling isn't set up here for magnets. The change that the coupling makes in r²SCAN would leave a gap of 2.49 eV, but what it does to this partly filled shell there needn't hold in HSE06.", "The remaining notes are on the crystal's structure and ground state.", "The crystal's relaxation began in space group R-3m with 18 atoms in the primitive cell, and didn't keep that symmetry."]}, "run_times": {"this_property": ["HSE06 single point with band energies, 2 runs (18 atoms, 3×3×3 k-mesh, bands at 6 k-points, spin-polarised): 4.9 to 8.0 min each on 16 vCPUs.", "PBEsol+U single point, 2 runs (18 atoms, 2×2×2 k-mesh, spin-polarised): 32 to 37 s each on 4 vCPUs (Intel Xeon).", "PBEsol+U search for the lowest filling of the orbitals (18 atoms, 2×2×2 k-mesh, spin-polarised, light settings): 64 s on 4 vCPUs (Intel Xeon).", "Together these used 3.6 vCPU-hours."]}}